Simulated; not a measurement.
{"formula": "ScAg2Sb", "space_group": "P4/mmm", "property": "Mössbauer parameters", "of": {"nucleus": "121Sb"}, "method": {"name": "r²SCAN", "program": "dft", "known_error": "In our tests its isomer shifts missed 16 measured ones by 0.5 mm/s on average, and its quadrupole couplings missed 83 measured ones of various elements, three of them Sb's, by 10% in the median."}, "notes": ["The parameters are for atoms at rest. Velocities are for the γ ray of 37.13 keV. The coupling is eQVzz, for the ground level's tabulated quadrupole moment Q of −543 mb (Stone, IAEA, INDC(NDS)-0833, 2021).", "The isomer shift is against InSb, from the density at the nucleus by a straight line that is fitted to the measured shifts of 16 sites. In our tests that line put InSb itself at +0.47 mm/s, and not at zero. How well it ranks similar crystals hasn't been tested.", "Spin–orbit coupling is left out, which can move the gradients at and beside Sb. In our tests it moved some heavy elements' by next to nothing, and Bi's in Bi₂Se₃ by over half."], "values": {"sites": {"Sb": {"isomer_shift_mm_per_s": 0.27, "quadrupole_coupling_mm_per_s": -15.76, "Vzz_1e21_V_per_m2": 35.9, "asymmetry": 0, "Vzz_axis": "along c"}}}, "structure": {"cell": {"a": 4.108, "c": 4.803}, "sites": [["Sc", "1a", 0, 0, 0], ["Ag", "2e", 0, 0.5, 0.5], ["Sb", "1c", 0.5, 0.5, 0]], "relaxed_in": "r²SCAN", "starting_structure": "a calculated one from the Alexandria database"}, "ground_state": {"method": "r²SCAN", "program": "dft", "energy_above_hull_meV_per_atom": 165, "magnetic_order": "none"}, "notes_on_the_results": {"notes": ["By Löwdin's projections, Sb's valence shell holds 1.66 s and 3.98 p electrons, of which the p orbital along the axis of Vzz holds 1.20 electrons, and the two across it 1.39 each on average. These counts move charge from anions to cations, so they compare only between sites with like neighbours, and to about 0.03 electron. In our tests an imbalance of under 0.2 electron followed the gradient poorly. In a few test crystals an s electron was worth about −19 mm/s of shift, and a p electron +1."]}, "run_times": {"this_property": ["r²SCAN single point with electric field gradients (4 atoms, 12,274 k-points): 26 s on 16 vCPUs (Intel Xeon).", "r²SCAN single point with electric field gradients (4 atoms, 4,704 k-points): 43 s on 4 vCPUs (Intel Xeon).", "r²SCAN single point (4 atoms, 2,592 k-points): 41 s on 4 vCPUs (Intel Xeon).", "Together these used 13 vCPU-minutes."]}}